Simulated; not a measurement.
{"formula": "CaHf(BO3)2", "space_group": "R-3", "property": "band gap under pressure", "method": {"name": "r²SCAN, from cells of slightly less and more volume with the shape and atoms relaxed, at 0 K", "program": "dft", "known_error": "In our tests of r²SCAN on nine mostly stiff crystals without moments, the gap's dE/d ln V was on average 1.0 eV from the measured one and its dE/dP 7 meV per GPa, though a soft crystal's error per GPa can be many times that."}, "notes": ["The slopes leave out spin–orbit coupling, which can change them.", "The remaining notes are on the crystal's structure and ground state.", "The gap in r²SCAN is typically 20 to 30% too narrow, by our tests."], "structure": {"cell": {"a": 4.924, "c": 16.055}, "sites": [["Ca", "3a", 0, 0, 0], ["Hf", "3b", 0, 0, 0.5], ["B", "6c", 0, 0, 0.243], ["O", "18f", 0.0381, 0.4064, 0.9102]], "relaxed_in": "r²SCAN", "starting_structure": "a calculated one, made by putting other elements into a structure from the Materials Project or the Crystallography Open Database and relaxing it with the learned potential PET-OMat"}, "values": {"gap_slope_with_pressure_meV_per_GPa": 14.1, "gap_slope_with_log_volume_eV": -1.67, "least_direct_gap_slope_with_log_volume_eV": -1.67, "hydrostatic_bulk_modulus_GPa": 118}, "ground_state": {"method": "r²SCAN", "program": "dft", "energy_above_hull_meV_per_atom": 0, "band_gap_eV": 5.71, "band_gap_with_spin_orbit_eV": 5.69, "magnetic_order": "none"}, "notes_on_the_results": {"notes": ["With 2% less and more volume (steps of 0.02 in ln V), and the shape and atoms relaxed, the pressure changes by +2.49 and −2.24 GPa, which is a bulk modulus of 118 GPa. Each 1% of volume changes a by 0.19% and c by 0.62%.", "The r²SCAN gap changes by +33 meV when squeezed and by −34 meV when stretched, so dE/d ln V is −1.67 eV and dE/dP is 14.1 meV per GPa.", "The gap stays direct, so the least direct gap has nearly the same slope."]}, "run_times": {"this_property": ["r²SCAN relaxation in a fixed cell, 5 runs (10 atoms, 432 k-points): from 6 s (1 step) to 15 s (4 steps) on 16 vCPUs (AMD EPYC), summing to 46 s.", "r²SCAN single point with band energies, 3 runs (10 atoms, bands at 50 k-points): from 5 s (81 k-points) to 8 s (98 k-points) on 4 vCPUs (AMD EPYC), summing to 19 s.", "Together these used 14 vCPU-minutes."]}}